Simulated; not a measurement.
{"formula": "BaSrNi4Si2", "space_group": "P-6m2", "property": "plasma frequency and Fermi velocity", "method": {"name": "r²SCAN", "program": "The DFT code and BoltzTraP2 26.3.1", "known_error": "In our tests on 28 metals, its plasma frequencies missed the measured ones by 13% in the median and were mostly too high, most of all in the magnets Fe and FeSn, at 1.7 and 2.6 times the measured."}, "notes": ["BoltzTraP2 interpolated the bands from 714 irreducible k-points. The sums over the Fermi surface are at 300 K, without spin–orbit coupling. The plasma frequency is Drude's, unscreened. All electrons are taken to have one mean free path λ, which isn't calculated. Correlations that make electrons heavier are left out."], "structure": {"cell": {"a": 4.022, "c": 10.852}, "sites": [["Ba", "1a", 0, 0, 0], ["Sr", "1d", "1/3", "2/3", 0.5], ["Ni", "2g", 0, 0, 0.2888], ["Ni", "2h", "1/3", "2/3", 0.2263], ["Si", "2i", "2/3", "1/3", 0.2589]], "relaxed_in": "r²SCAN", "starting_structure": "a calculated one from the Open Quantum Materials Database"}, "values": {"plasma_frequency_eV": 5.14, "rms_fermi_velocity_1e5_m_per_s": 5.61, "resistivity_times_mean_free_path_1e-16_ohm_m2": 11.3, "lowest_plasma_frequency_eV": 0.72, "highest_plasma_frequency_eV": 6.28, "resistivity_times_mean_free_path_along_best_axis_1e-16_ohm_m2": 7.62, "resistivity_times_mean_free_path_along_worst_axis_1e-16_ohm_m2": 289}, "ground_state": {"method": "r²SCAN", "program": "dft", "energy_above_hull_meV_per_atom": 23, "magnetic_order": "none"}, "notes_on_the_results": {"notes": ["The plasma frequency is 6.28 eV in the ab plane and 0.72 along c, with a root mean square of 5.14. On their own k-mesh, these sums have 0.61 states per eV and atom at the Fermi level.", "The resistivity times λ is 7.62 × 10⁻¹⁶ Ω m² in the ab plane and 289 along c, with a harmonic mean of 11.3."]}, "run_times": {"this_property": ["r²SCAN single point with band energies, 2 runs (8 atoms, 400 k-points): 22 s (bands at 57 k-points) and 35 s (bands at 120 k-points) on 4 vCPUs (AMD EPYC).", "r²SCAN single point with band energies, 5 runs (8 atoms, 400 k-points): from 14 s (bands at 320 k-points) to 21 s (bands at 714 k-points) on 16 vCPUs (AMD EPYC), summing to 83 s.", "BoltzTraP2, band interpolation and Boltzmann transport, 4 runs (8 atoms, 5 bands): from 5 s (57 irreducible k-points) to 9 s (714 irreducible k-points) on 4 vCPUs (AMD EPYC), summing to 27 s.", "Together these used 28 vCPU-minutes."]}}